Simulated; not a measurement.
{"formula": "CuInSeS", "space_group": "I2_12_12_1", "property": "band gap under pressure", "method": {"name": "r²SCAN, from cells of slightly less and more volume with the shape and atoms relaxed, at 0 K", "program": "dft", "known_error": "In our tests of r²SCAN on nine mostly stiff crystals without moments, the gap's dE/d ln V was on average 1.0 eV from the measured one and its dE/dP 7 meV per GPa, though a soft crystal's error per GPa can be many times that."}, "notes": ["The remaining notes are on the crystal's structure and ground state.", "r²SCAN puts Cu's and Ag's filled d levels too high, so such a compound's gap is typically 0.6 to 1.1 eV too narrow, and can close."], "structure": {"cell": {"a": 5.653, "b": 5.663, "c": 11.411}, "sites": [["Cu", "4c", 0, 0.25, 0.14], ["In", "4c", 0, 0.25, 0.6274], ["Se", "4b", 0.25, 0.4639, 0], ["S", "4a", 0.2275, 0, 0.25]], "relaxed_in": "r²SCAN", "starting_structure": "a calculated one from the Materials Project"}, "values": {"gap_slope_with_pressure_meV_per_GPa": 43.0, "gap_slope_with_log_volume_eV": -2.89, "least_direct_gap_slope_with_log_volume_eV": -2.89, "hydrostatic_bulk_modulus_GPa": 67.1}, "ground_state": {"method": "r²SCAN", "program": "dft", "energy_above_hull_meV_per_atom": 5, "band_gap_eV": 0.2, "magnetic_order": "none"}, "notes_on_the_results": {"notes": ["With 1% less and more volume (steps of 0.01 in ln V), and the shape and atoms relaxed, the pressure changes by +0.69 and −0.65 GPa, which is a bulk modulus of 67.1 GPa. Each 1% of volume changes a by 0.35%, b by 0.33% and c by 0.33%.", "The r²SCAN gap changes by +29 meV when squeezed and by −28 meV when stretched, so dE/d ln V is −2.89 eV and dE/dP is 43.0 meV per GPa.", "The gap stays direct, so the least direct gap has nearly the same slope."]}, "run_times": {"this_property": ["r²SCAN relaxation in a fixed cell, 6 runs (8 atoms, 200 k-points): from 14 s (2 steps) to 21 s (5 steps) on 16 vCPUs (AMD EPYC), summing to 96 s.", "r²SCAN single point with band energies, 3 runs (8 atoms, 128 k-points, bands at 115 k-points): 24 to 45 s each on 4 vCPUs, summing to 1.9 min.", "Together these used 33 vCPU-minutes."]}}